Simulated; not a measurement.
{"formula": "Ba3LaFe2O9", "space_group": "P-3m1", "property": "orbital make-up of the electronic states", "method": {"name": "r²SCAN+U (U = 2.5 eV on Fe), with Löwdin's projections of the states", "program": "our DFT code", "known_error": "In our tests on eleven compounds of Cr to Ni, VASP's U, which acts on other orbitals than our DFT code's, gave the d states 1 to 9 points more of the valence edge, in one made the lowest empty state another band's, and moved the d states' centre up by up to 0.4 eV and the anion's p down by up to 0.6 in the five where those were compared, while another choice of orbitals often changes a share by 10 to 60% of itself."}, "notes": ["Our DFT code projects the states on free atoms' orbitals, made orthogonal by Löwdin's method, and our own script averages over energy, so counts and shares are approximate.", "A shell's centre is the mean energy of the middle 80% of its filled states, over all its element's atoms, and its marks are the means around their 10% and 90% points. Its count includes its share of the bonds, so a formally empty shell has one too.", "What a shell has below the lowest energy that is counted, as in the 2s bands of N, O and F, is left out, so its count can be short.", "Energies are from the Fermi level, and states are counted down to −12 eV, or −17 for Ba 5p. A shell may have gaps between its marks, so its centre is a mean and needn't be a level. Weight in a distant band can pull a mark far out, and the centre too.", "The U lowers the filled states of the shell that it acts on and raises the empty ones, so these figures depend on its size.", "Densities of states are of both spins, and are converged to about 5%, except beside narrow peaks and in dips. Those at the Fermi level are averaged over about 0.1 eV, so beside a steep edge they take in its tail.", "The rest of the states lies in shells that aren't named, such as most elements' outer s, or in no orbital, as between the atoms. Most metals' empty p shells aren't projected on, so their neighbours' counts and shares take in part of that weight.", "The empty d shell of Ba is projected on for the shares, and not for the counts.", "The d shells of Ba and La are wide enough to take in part of the neighbours' states, so their weight in the filled states and at the Fermi level can be too high.", "The f shell of La is empty in the free atom, so its count is mixed in from other states, and its weight in the filled states and at the Fermi level depends much on the projection.", "These states are calculated without spin–orbit coupling, which would split Ba 5p.", "The remaining notes are on the crystal's structure and ground state.", "r²SCAN+U can choose the wrong magnetic order, or give one to a crystal that really has none."], "caution": "The crystal's structure or ground state is in some doubt; see the notes after the results.", "structure": {"cell": {"a": 5.804, "c": 7.287}, "sites": [["Ba", "1a", 0, 0, 0], ["Ba", "2d", "1/3", "2/3", 0.3051], ["La", "1b", 0, 0, 0.5], ["Fe", "2d", "1/3", "2/3", 0.8418], ["O", "3e", 0.5, 0, 0], ["O", "6i", 0.181, 0.819, 0.6952]], "relaxed_in": "r²SCAN+U (U = 2.5 eV on Fe)", "starting_structure": "a calculated one from the Alexandria database"}, "values": {"filled_shells": {"Ba 5p": {"electrons_per_atom": 5.9, "centre_eV": -10.85, "lower_mark_eV": -11.2, "upper_mark_eV": -9.7}, "La 5d": {"electrons_per_atom": 1.4, "centre_eV": -3.08, "lower_mark_eV": -7.8, "upper_mark_eV": -1.3}, "La 4f": {"electrons_per_atom": 0.3, "centre_eV": -2.04, "lower_mark_eV": -4.0, "upper_mark_eV": -0.8}, "Fe 3d": {"electrons_per_atom": 5.6, "centre_eV": -5.78, "lower_mark_eV": -6.7, "upper_mark_eV": -2.4}, "O 2p": {"electrons_per_atom": 5.0, "centre_eV": -2.17, "lower_mark_eV": -4.6, "upper_mark_eV": -0.7}}, "states_at_the_fermi_level_per_eV_per_atom": 0.17, "mean_states_per_eV_per_atom_in_ranges_from_the_fermi_level": {"−1.5 to 0 eV": 0.78, "−0.3 to 0 eV": 0.18, "0 to 0.3 eV": 0.15, "0 to 1.5 eV": 0.12}, "shares_at_the_fermi_level_percent": {"O 2p": 71, "Fe 3d": 18, "La 5d": 2, "La 4f": 2, "the rest": 8}, "states_at_the_fermi_level_per_eV_per_atom_of_its_element": {"Ba 5d": 0.004, "La 5d": 0.046, "La 4f": 0.044, "Fe 3d": 0.22, "O 2p": 0.2}}, "ground_state": {"method": "r²SCAN+U", "program": "our DFT code", "energy_above_hull_meV_per_atom": 76, "magnetic_order": "ferromagnetic"}, "notes_on_the_results": {"notes": ["Within 1.5 eV of the Fermi level the density of states, per eV and atom and averaged over about 0.1 eV, is highest (1.40) at the lower end of that range. Within 1.5 eV of the Fermi level it is lowest (0.048) at +0.65 eV.", "The remaining notes are on the crystal's structure and ground state.", "The Fe ions lie on a symmetry axis and, by a rough count from the net moment, may have their d level partly filled, and no run started from a Jahn–Teller distortion that alternates from ion to ion. So r²SCAN+U could have missed a gap that needs such a distortion, or an order of the orbitals or charges.", "The electrons with a U may settle in several states, and this is the lowest that a search found in this cell.", "The crystal comes out as a metal with its U, which suits insulators: a U favours moments, and an order of charges or orbitals that would open a gap can be missed."]}, "run_times": {"this_property": ["Our DFT code, r²SCAN+U single point with density of states, 2 runs (15 atoms, 245 k-points, 1,521-point k-mesh for the density of states, spin-polarised): 75 to 79 s each on 16 vCPUs (Intel Xeon).", "Of these, the runs added for the analysis of the shells (methods run: r²SCAN+U) used 21 vCPU-minutes.", "Of these, the runs added for the analysis of the Fermi level (methods run: r²SCAN+U) used 20 vCPU-minutes.", "A calculation may also rest on runs that weren't added for it."]}}